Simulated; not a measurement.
{"formula": "Nb12RuIn3", "space_group": "Pmmm", "property": "Mössbauer parameters", "of": {"nucleus": "99Ru"}, "method": {"name": "r²SCAN", "program": "dft", "known_error": "In our tests its isomer shifts missed 11 measured ones by 0.06 mm/s on average, of a range of 1.9."}, "notes": ["The parameters are for atoms at rest. Velocities are for the γ ray of 89.4 keV. The coupling is eQVzz, for the excited level's tabulated quadrupole moment Q of +231 mb (Stone, IAEA, INDC(NDS)-0833, 2021).", "The isomer shift is against Ru metal, from the density at the nucleus by a straight line that is fitted to the measured shifts of 11 sites. Four of those are complex ions, which we calculated in salts of our own choice. We haven't compared this nucleus's calculated couplings with measured ones.", "Spin–orbit coupling is left out, which can move the gradients at and beside In. In our tests it moved some heavy elements' by next to nothing, and Bi's in Bi₂Se₃ by over half."], "structure": {"cell": {"a": 5.248, "b": 5.261, "c": 10.569}, "sites": [["Nb", "2i", 0.2582, 0, 0], ["Nb", "2j", 0.2449, 0, 0.5], ["Nb", "2r", 0, 0.5, 0.1158], ["Nb", "2r", 0, 0.5, 0.3694], ["Nb", "4v", 0.5, 0.2576, 0.2408], ["Ru", "1f", 0.5, 0.5, 0], ["In", "1h", 0.5, 0.5, 0.5], ["In", "2q", 0, 0, 0.2499]], "relaxed_in": "r²SCAN", "starting_structure": "a calculated one from the Alexandria database"}, "values": {"sites": {"Ru": {"isomer_shift_mm_per_s": 0.14, "quadrupole_coupling_mm_per_s": -0.09, "Vzz_1e21_V_per_m2": -1.13, "asymmetry": 0.76, "Vzz_axis": "along b"}}}, "ground_state": {"method": "r²SCAN", "program": "dft", "energy_above_hull_meV_per_atom": 13, "magnetic_order": "none"}, "notes_on_the_results": {"notes": ["By Löwdin's projections, Ru's d orbitals hold 7.19 electrons, and dxy + dx²−y² − (dxz + dyz)/2 − dz² is −0.01, with z along the axis of Vzz. These counts move charge from anions to cations, so they compare only between sites with like neighbours, and to about 0.03 electron. A positive imbalance makes Vzz more positive, but uneven p orbitals, which aren't counted, often outweigh it."]}, "run_times": {"this_property": ["r²SCAN single point with electric field gradients, 2 runs (16 atoms): 17 s (294 k-points) and 27 s (648 k-points) on 16 vCPUs (AMD EPYC).", "r²SCAN single point (16 atoms, 294 k-points): 39 s on 16 vCPUs (Intel Xeon).", "Together these used 22 vCPU-minutes."]}}